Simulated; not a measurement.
{"formula": "TlHg2AlBr4", "space_group": "P1", "property": "spin–orbit splittings at the band edges", "method": {"name": "r²SCAN with spin–orbit coupling", "program": "dft", "known_error": "In our tests on 11 semiconductors with no atom heavier than tellurium, r²SCAN's split-off energies were typically 5% under the measured ones (in Carrier and Wei, arXiv:cond-mat/0403409), while its gaps are usually too narrow, and its spin splittings have had only one test against measurement (Sakano et al., arXiv:1205.3005)."}, "notes": ["The bands, and so the gap, were made self-consistent with spin–orbit coupling, with no atom moved.", "Coordinates of k are in the reciprocal axes of the conventional cell.", "The remaining notes are on the crystal's structure and ground state.", "Without spin–orbit coupling, the gap in r²SCAN+rVV10 of a halide of Tl or Pb is typically about 10% too narrow.", "With spin–orbit coupling a gap in r²SCAN+rVV10 is usually too narrow, so it needn't be nearer the real one than the gap without."], "caution": "The crystal's structure or ground state is in some doubt; see the notes after the results.", "values": {"r²SCAN_gap_without_the_coupling_eV": 2.39, "r²SCAN_gap_with_the_coupling_eV": 2.16, "valence_top_at": "near k = (0.01, −0.49, 0.47)", "conduction_bottom_at": "near k = (0.19, 0.16, 0.34)", "valence_spin_splitting_meV": 7, "valence_spin_splitting_coefficient_α_eV_Å": 0.11, "conduction_spin_splitting_meV": 110}, "structure": {"cell": {"a": 6.614, "b": 6.296, "c": 6.697, "alpha": 91.65, "beta": 97.53, "gamma": 111.37}, "sites": [["Tl", "1a", 0, 0, 0], ["Hg", "1a", 0.1813, 0.5384, 0.1963], ["Hg", "1a", 0.7008, 0.7143, 0.3082], ["Al", "1a", 0.5511, 0.2836, 0.7418], ["Br", "1a", 0.251, 0.0236, 0.535], ["Br", "1a", 0.5579, 0.1589, 1.0658], ["Br", "1a", 0.5072, 0.6304, 0.7589], ["Br", "1a", 0.8767, 0.3222, 0.6328]], "relaxed_in": "r²SCAN+rVV10", "starting_structure": "a calculated one from the Alexandria database"}, "ground_state": {"method": "r²SCAN+rVV10", "program": "dft", "energy_above_hull_meV_per_atom": 73, "magnetic_order": "none"}, "notes_on_the_results": {"notes": ["Without the coupling, neither edge is a threefold level that lies clear of the other bands, so no split-off energy is given.", "Spins at the valence edge: the band's two branches lie 6.6 meV apart. The edge lies 0.034 Å⁻¹ from the zone-boundary point k = (0, 0.5, −0.5), where time reversal makes them meet, and under 1 meV higher than the band there. Near that point they part by 2αk, with a linear coefficient α of 0.11 eV Å along [2 1 −2], 0.08 roughly along [3 2 3], and next to nothing at right angles to both. The spins mix Rashba's pattern with a radial one. Their component along any one axis makes up at most 64% of their squared length, with each direction of k weighted by its splitting squared. Rashba's pattern makes up 76% of the spins' squared length, with the same weights.", "Spins at the conduction edge: the band's two branches lie 107 meV apart, with their spins along [1 −1 −1]. The edge is a valley away from the k-points at which time reversal makes them meet, so it has no linear coefficient. Of such points the band comes nearest to the edge at the zone-boundary point k = (0, 0, 0.5), 82 meV higher, near which its branches part by 2αk, with α of 0.79 eV Å roughly along [0 3 −1], 0.22 roughly along [3 2 2], and next to nothing at right angles to both.", "The remaining notes are on the crystal's structure and ground state.", "The crystal's relaxation moved far from the starting structure."]}, "run_times": {"this_property": ["r²SCAN single point, 2 runs (8 atoms): 10 s (48 k-points) and 26 s (150 k-points) on 4 vCPUs (Intel Xeon).", "r²SCAN single point with band energies (8 atoms, 48 k-points, bands at 144 k-points): 17 s on 16 vCPUs (Intel Xeon).", "r²SCAN single point with band energies (8 atoms, 48 k-points, bands at 38 k-points): 21 s on 4 vCPUs (Intel Xeon).", "r²SCAN+SOC single point with band energies (8 atoms, 48 k-points, with a search for the band edges over many further k-points): 47 s on 16 vCPUs (Intel Xeon).", "Together these used 21 vCPU-minutes."]}}